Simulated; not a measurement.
{"formula": "CuMg2GaS4", "space_group": "I-42m", "property": "second-order optical susceptibility", "method": {"name": "r²SCAN perturbation theory to third order, for the electrons at low frequency with the ions held", "program": "The DFT code, with our own scripts for the figures over directions", "known_error": "In our tests on 17 crystals with gaps over 1.5 eV in r²SCAN, a main entry was typically 15% from the one measured with infrared light and at worst 3 times it, in NaNO₂, and small entries were far rougher."}, "notes": ["The response has local fields but no excitons, and keeps r²SCAN's own gap, which is about 2.1 eV on its k-mesh, though a mesh can miss the band edges.", "d is half of χ⁽²⁾, in Voigt's notation with x, y and z along a, b and c. Symmetry, and Kleinman's at low frequency, gives the entries that aren't listed, and all change sign in the inverted crystal.", "A powder's d is Kurtz and Perry's root mean square over orientations, which ignores phase matching. The largest d is a size, without its sign.", "Miller's ratio is the powder's d over the cube of the mean linear susceptibility.", "Copper's filled 3d levels lie too high in r²SCAN, which often makes the gap far too narrow, so the electrons' response may be several times too large.", "A direction in square brackets is a lattice vector's.", "The remaining notes are on the crystal's structure and ground state.", "r²SCAN puts Cu's and Ag's filled d levels too high, so such a compound's gap is typically 0.6 to 1.1 eV too narrow, and can close."], "values": {"powder_d_pm_per_V": 1.8, "largest_d_with_pump_and_harmonic_polarised_alike_pm_per_V": 2.46, "light_polarised_for_that_d": "along [221]", "d_pm_per_V": {"d14": 2.13}, "refractive_indices_for_light_polarised": {"across c": 2.317, "along c": 2.214}, "miller_ratio_pm_per_V": 0.024}, "structure": {"cell": {"a": 5.494, "c": 10.919}, "sites": [["Cu", "2a", 0, 0, 0], ["Mg", "4d", 0, 0.5, 0.25], ["Ga", "2b", 0, 0, 0.5], ["S", "8i", 0.2464, 0.2464, 0.384]], "relaxed_in": "r²SCAN", "starting_structure": "a calculated one, made by putting other elements into a structure from the Materials Project or the Crystallography Open Database and relaxing it with the learned potential PET-OMat"}, "ground_state": {"method": "r²SCAN", "program": "dft", "energy_above_hull_meV_per_atom": 38, "magnetic_order": "none"}, "run_times": {"this_property": ["r²SCAN DFPT Raman tensors and χ⁽²⁾ with their ground state (8 atoms, 5×5×5 k-mesh, 6×6×6 k-mesh for the density and further k-points of its own for the field's response): 89 s on 16 vCPUs (AMD EPYC)."]}}